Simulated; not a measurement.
{"material": "amorphous Hf₆₅Zr₃₅ oxynitride with 39% N", "family": "amorphous high-κ oxides", "design": {"base": "Hf", "second": "Zr", "second_percent": 35, "third": null, "third_percent": 0, "fourth": null, "fourth_percent": 0, "nitrogen": 39}, "nominal_atomic_percent": {"Hf": 24.31, "N": 24.41, "O": 38.18, "Zr": 13.09}, "method": "One cell of this glass, which learned potentials quenched from the melt and DFT then relaxed. One cell's values scatter about the glass's. Springs kept the hot anions from pairing. So fast a quench leaves more disorder than a real glass has, and the composition may really crystallise or unmix. VASP then calculated the cells in r²SCAN+rVV10 at one k-point, without spin. A cell counts as relaxed if no force is over 0.15 eV/Å. A learned potential proposes how the ions follow a strain or a field, and directions in which it slides are pinned. That can leave one cell's modulus a fifth too high. The moduli are Voigt's averages, an upper bound. Neighbours are counted within 1.32 times the cation's usual distance to its three nearest anions, and their means are over the cations. The mean bond length averages each kind of bond's median. The formation energy is from the elements' crystals and molecules, whose runs had their own cutoff and k-meshes, with no correction. The electrons' responses are plain r²SCAN's. The spectrum is of independent electrons on a finer mesh, with the empty bands raised by HSE06's shift. Tauc's line is fitted where α is 30,000 to 200,000 per cm, and no gap is given where it ends well below the cells' lowest transitions. The index is at 633 nm, from ε∞ in a finite field, with that spectrum's dispersion.", "check_against_measurements": {"summary": "Against measurements on dense films and bulk glasses of oxides and oxynitrides, this method's mean error, and its root-mean-square error in a change, were: density 1% low and 5% (45 cases); Young's modulus 18% low and 21% (29 cases); index 1% high and 3% (34 cases); dielectric constant κ 3% low and 37% (76 cases); Tauc gap 13% low and 23% (31 cases, and 1 with no value). Over amorphous materials of all sorts, they were 1% high and 2% for 50 bond lengths, and 1% high and 13% for 53 coordination numbers. No formation energy or thermal conductivity was compared.", "properties": {"density": {"bar": "met", "least_change_taken_as_resolved": "12%"}, "Young's modulus": {"bar": "missed, with an error in a change of 21% (23% among films), against a bar of 11% and 64% for predicting no change", "least_change_taken_as_resolved": "26%"}, "refractive index": {"bar": "missed, with an error in a change of 4.1% among films, against a bar of 3.5% and 19% for predicting no change", "least_change_taken_as_resolved": "7%"}, "dielectric constant κ": {"bar": "missed, with an error in a change of 37% (45% among films), against a bar of 15% and 90% for predicting no change", "least_change_taken_as_resolved": "57%"}, "Tauc gap": {"bar": "missed, with an error in a change of 23%, against a bar of 9% and 39% for predicting no change", "least_change_taken_as_resolved": "26%"}, "mean bond length": {"bar": "missed, with an error in a change of 2.7% among films, against a bar of 2% and 22% for predicting no change", "least_change_taken_as_resolved": "4%"}, "mean coordination number": {"bar": "missed, with an error in a change of 13% (15% among films), against a bar of 10% and 69% for predicting no change", "least_change_taken_as_resolved": "17%"}}}, "known_limit": "In the comparison with measurements, five of nine films with much La or Zr had a calculated κ of 1.6 to 1.8 times the measured one, though two of LaLuO₃ had a third too little. So a rise in κ that comes from adding either may not be real.", "atoms_in_the_cell": {"Hf": 24, "N": 24, "O": 38, "Zr": 13}, "density_g_per_cm3": 8.369, "youngs_modulus_gpa": 141.151, "mean_coordination": 5.811, "mean_bond_length_angstrom": 2.127, "formation_energy_ev_per_atom": -2.892, "static_dielectric_constant": 25.966, "refractive_index": 2.441, "tauc_gap_ev": 3.325, "bulk_modulus_gpa": 128.665, "shear_modulus_gpa": 53.581, "electronic_dielectric_constant": 5.604, "hse06_gap_between_levels_at_gamma_ev": 3.613, "failures": [], "structure_from_the_learned_potential": {"cubic_cell_side_angstrom": 10.81, "positions_angstrom": {"Hf": [[3.281, 6.967, 3.194], [3.138, 9.223, 9.188], [8.443, 1.281, 6.857], [5.663, 7.889, 1.0], [8.553, 3.635, 3.86], [0.571, 3.324, 5.582], [6.104, 9.607, 8.354], [4.054, 1.622, 10.069], [2.244, 3.902, 8.301], [10.107, 4.081, 10.527], [6.773, 6.772, 4.539], [7.315, 5.421, 10.372], [3.359, 1.88, 2.97], [2.958, 0.815, 6.881], [6.83, 4.356, 6.921], [7.979, 7.089, 7.858], [2.599, 7.158, 6.363], [0.243, 9.48, 7.356], [8.798, 9.394, 10.736], [2.449, 9.698, 1.488], [1.369, 9.474, 4.329], [3.847, 4.29, 5.659], [4.547, 6.486, 8.868], [3.429, 4.624, 0.336]], "N": [[9.21, 5.772, 9.376], [2.538, 0.004, 3.205], [10.45, 4.856, 4.13], [3.516, 2.644, 1.121], [4.363, 0.082, 8.334], [5.075, 8.396, 9.871], [8.151, 5.793, 6.145], [3.315, 8.374, 4.818], [1.494, 10.518, 6.051], [7.04, 2.651, 2.893], [0.524, 5.07, 6.868], [3.397, 5.439, 7.406], [4.222, 8.77, 2.126], [6.453, 5.69, 8.494], [8.056, 3.693, 0.179], [2.329, 5.446, 1.914], [1.138, 4.857, 9.815], [5.281, 6.415, 3.064], [2.418, 2.843, 6.501], [8.871, 7.664, 4.124], [7.68, 5.368, 3.142], [1.541, 8.052, 2.482], [5.367, 5.374, 0.467], [8.768, 0.648, 0.578]], "O": [[1.89, 2.983, 3.87], [7.512, 0.316, 8.477], [9.972, 8.12, 0.908], [10.215, 2.129, 6.551], [10.376, 10.117, 3.65], [6.031, 1.473, 10.725], [2.103, 2.004, 9.253], [8.182, 0.18, 3.124], [6.936, 9.52, 1.065], [10.115, 10.081, 9.24], [3.998, 3.656, 9.371], [7.129, 0.415, 5.566], [0.101, 2.805, 1.191], [4.274, 0.679, 5.315], [7.765, 2.933, 5.54], [6.45, 8.851, 4.215], [0.714, 0.142, 1.015], [7.691, 2.87, 8.062], [0.738, 7.88, 5.557], [1.626, 10.527, 8.547], [5.213, 0.75, 2.996], [5.584, 5.461, 5.624], [4.014, 8.058, 7.616], [3.346, 10.705, 10.778], [1.767, 8.649, 10.62], [1.523, 7.9, 8.078], [9.376, 10.241, 6.368], [10.114, 2.336, 3.686], [7.58, 6.975, 0.892], [7.737, 8.552, 9.303], [6.757, 8.387, 6.894], [9.844, 7.662, 7.37], [10.01, 2.313, 9.442], [4.597, 3.384, 3.837], [3.086, 6.488, 10.256], [10.436, 5.5, 1.356], [5.328, 2.997, 6.388], [2.715, 5.743, 4.779]], "Zr": [[6.841, 0.735, 1.713], [7.9, 1.959, 9.895], [8.425, 9.68, 4.61], [0.838, 4.133, 2.557], [4.58, 9.732, 4.004], [5.995, 1.908, 4.735], [0.509, 0.827, 9.947], [5.889, 4.55, 2.392], [10.066, 0.85, 2.305], [0.218, 6.232, 8.487], [1.21, 6.957, 0.791], [9.062, 6.742, 2.286], [10.052, 6.38, 5.471]]}}, "structure_relaxed_by_dft": {"cubic_cell_side_angstrom": 10.837, "positions_angstrom": {"Hf": [[3.29, 6.968, 3.216], [3.126, 9.244, 9.176], [8.453, 1.275, 6.859], [5.682, 7.949, 0.987], [8.57, 3.641, 3.885], [0.575, 3.314, 5.589], [6.109, 9.619, 8.349], [4.069, 1.635, 10.092], [2.22, 3.912, 8.331], [10.143, 4.076, 10.569], [6.788, 6.799, 4.587], [7.35, 5.446, 10.415], [3.372, 1.879, 2.983], [2.936, 0.826, 6.913], [6.854, 4.363, 6.959], [8.009, 7.11, 7.891], [2.605, 7.183, 6.382], [0.231, 9.497, 7.379], [8.801, 9.418, 10.758], [2.468, 9.734, 1.468], [1.379, 9.488, 4.339], [3.864, 4.31, 5.69], [4.569, 6.485, 8.876], [3.465, 4.638, 0.353]], "N": [[9.233, 5.84, 9.432], [2.57, 10.819, 3.214], [10.488, 4.867, 4.15], [3.553, 2.644, 1.129], [4.367, 0.075, 8.338], [5.08, 8.413, 9.875], [8.179, 5.795, 6.172], [3.323, 8.389, 4.831], [1.502, 10.522, 6.079], [7.065, 2.655, 2.908], [0.519, 5.054, 6.894], [3.403, 5.454, 7.423], [4.232, 8.78, 2.146], [6.491, 5.699, 8.536], [8.11, 3.705, 0.159], [2.331, 5.469, 1.906], [1.125, 4.896, 9.834], [5.295, 6.438, 3.118], [2.416, 2.87, 6.514], [8.898, 7.681, 4.145], [7.694, 5.382, 3.154], [1.544, 8.079, 2.481], [5.403, 5.391, 0.506], [8.801, 0.646, 0.566]], "O": [[1.892, 2.978, 3.864], [7.528, 0.307, 8.479], [9.993, 8.147, 0.905], [10.225, 2.131, 6.549], [10.417, 10.156, 3.675], [6.053, 1.494, 10.729], [2.115, 2.013, 9.264], [8.213, 0.15, 3.086], [6.925, 9.582, 1.023], [10.142, 10.087, 9.276], [3.989, 3.674, 9.403], [7.148, 0.411, 5.558], [0.115, 2.817, 1.194], [4.261, 0.703, 5.324], [7.751, 2.936, 5.549], [6.472, 8.862, 4.218], [0.722, 0.134, 1.023], [7.732, 2.865, 8.066], [0.742, 7.91, 5.577], [1.616, 10.568, 8.555], [5.238, 0.755, 3.012], [5.614, 5.459, 5.657], [4.018, 8.073, 7.626], [3.322, 10.746, 10.771], [1.794, 8.649, 10.644], [1.529, 7.946, 8.089], [9.4, 10.266, 6.381], [10.125, 2.346, 3.682], [7.598, 7.031, 0.916], [7.73, 8.573, 9.324], [6.767, 8.379, 6.892], [9.87, 7.671, 7.376], [10.048, 2.319, 9.462], [4.605, 3.39, 3.861], [3.117, 6.469, 10.262], [10.452, 5.5, 1.372], [5.333, 3.009, 6.427], [2.731, 5.757, 4.799]], "Zr": [[6.855, 0.779, 1.715], [7.929, 1.961, 9.9], [8.453, 9.707, 4.608], [0.843, 4.154, 2.571], [4.594, 9.751, 4.011], [5.989, 1.914, 4.775], [0.513, 0.821, 9.976], [5.894, 4.574, 2.433], [10.091, 0.843, 2.311], [0.214, 6.244, 8.519], [1.191, 6.997, 0.809], [9.085, 6.769, 2.294], [10.079, 6.396, 5.489]]}}, "run_times": ["melt and quench on the learned potential PET-MAD-S 1.6 (with VASP's single points, to correct its pressure), 6 runs (96 to 99 atoms): 5,816 to 9,244 s each on 4 vCPUs (AMD EPYC).", "r²SCAN+rVV10 relaxation in VASP, 6 runs (96 to 99 atoms): 482 to 1,111 s each on 16 vCPUs (AMD EPYC).", "r²SCAN response to a field in VASP, 4 runs (99 atoms): 1,051 to 2,185 s each on 16 vCPUs (AMD EPYC, Intel Xeon).", "r²SCAN+rVV10 force constants in VASP, 4 runs (99 atoms): 719 to 948 s each on 16 vCPUs (AMD EPYC, Intel Xeon).", "r²SCAN+rVV10 elastic constants in VASP, 6 runs (96 to 99 atoms): 870 to 1,557 s each on 16 vCPUs (AMD EPYC, Intel Xeon).", "HSE06 levels in VASP, 4 runs (99 atoms): 252 to 397 s each on 16 vCPUs (AMD EPYC, Intel Xeon).", "r²SCAN optical spectrum in VASP, 4 runs (99 atoms): 683 to 899 s each on 16 vCPUs (AMD EPYC, Intel Xeon)."]}